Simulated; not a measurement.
{"formula": "Ir0.746Al0.254", "space_group": "Fm-3m", "property": "random alloy", "of": {"alloy": "Ir1-xAlx", "x": 0.254}, "method": {"name": "r²SCAN on a special quasirandom cell of 63 atoms, at 0 K and without the entropy of mixing", "program": "The DFT code, and icet 4.0 for the arrangement", "known_error": "In our tests on six alloys of two metals, the mixing energy missed the measured or fitted one by 17 meV per atom on average, and by 48 in Cu–Au."}, "notes": ["Neither end member was found to have moments, and the cell was calculated without spin.", "The distances are means over each shared site's 12 nearest atoms.", "The formation energy is relative to fcc Ir and fcc Al.", "Our list of phases has no other structure of this formula, so none was compared."], "structure": {"cell": {"a": 3.837}, "sites": [[{"Ir": 0.746, "Al": 0.254}, "4a", 0, 0, 0]], "relaxed_in": "r²SCAN", "starting_structure": "one between the relaxed Ir and Al, both begun in the structure of Ir, which is a measured one from the Crystallography Open Database"}, "values": {"mixing_energy_meV_per_atom": -364.0, "interaction_parameter_eV_per_shared_site": -1.921, "formation_energy_eV_per_atom": -0.364, "density_g_per_cm3": 17.67, "volume_Å3_per_atom": 14.12, "volume_above_vegards_law_percent": -3.4, "mean_nearest_neighbour_distances_Å": {"Ir–Ir": 2.72, "Ir–Al": 2.68, "Al–Al": 2.82}}, "ground_state": {"method": "r²SCAN", "program": "dft", "energy_above_hull_meV_per_atom": 163}, "notes_on_the_results": {"notes": ["Among measured and predicted phases the hull is of IrAl (Pm-3m) and Ir in its lowest form, and lies 527 meV per atom below the end members in this structure, from which the mixing energy is taken.", "The mixing energy takes the end members on their usual meshes, and would be −363.2 meV per atom with them on the cell's own k-points. In our tests on small cells of metals, the k-points left errors of up to 4 meV per atom in the mixing energy.", "The structure is the supercell's average, in Ir's symmetry, and the atoms lie up to 0.30 Å from its sites. A learned potential took the relaxation's first steps, and DFT finished it."]}, "run_times": {"this_property": ["r²SCAN single point, 9 runs: from 1 s (1 atom, 16×16×16 k-mesh, light settings) to 21 s (1 atom, 7,560 k-points) on 4 vCPUs (AMD EPYC), summing to 61 s.", "r²SCAN single point (63 atoms, 120 k-points): 16 min on 16 vCPUs (Intel Xeon).", "r²SCAN relaxation, 6 runs (1 atom): from 1 s (13×13×13 k-mesh, 2 steps) to 6 s (23×23×23 k-mesh, 4 steps) on 4 vCPUs (AMD EPYC), summing to 25 s.", "r²SCAN relaxation (63 atoms, 48 k-points, 7 steps): 23 min on 16 vCPUs (AMD EPYC).", "r²SCAN single point with band energies, 2 runs (1 atom, 14×14×14 k-mesh): 1 s (bands at 376 k-points) and 2 s (bands at 413 k-points) on 4 vCPUs (AMD EPYC).", "r²SCAN single point with density of states (1 atom, 21×21×21 k-mesh): 2 s on 4 vCPUs (AMD EPYC).", "r²SCAN+SOC single point with density of states (1 atom, 21×21×21 k-mesh): 8 s on 4 vCPUs (AMD EPYC).", "The learned potential PET-MAD, first guess at the structure, which DFT may not use (1 atom): 14 s on 4 vCPUs (AMD EPYC).", "The learned potential PET-MAD, relaxations of the shaken end members, with the choice of their supercell (63 atoms): 65 s on 4 vCPUs (AMD EPYC).", "icet and the learned potential PET-MAD, search for a special quasirandom structure, and its relaxation to start DFT from (63 atoms): 30 s on 4 vCPUs (Intel Xeon).", "Together these used 11 vCPU-hours.", "Of these, the runs added for a random alloy's supercell used 11 vCPU-hours.", "Its runs, timed or not, include those on its pure end members."]}}